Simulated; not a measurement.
{"material": "amorphous SiO₂/largely crystalline HfO₂ with an oxide layer of 75% Ba and 25% Rb", "family": "dipole layers between amorphous silica and largely crystalline hafnia", "design": {"dopant": "Ba", "codopant": "Rb", "share": 25}, "added_cations_1e14_per_cm2": {"Ba": 5.44, "Rb": 1.81}, "method": "Learned potentials made this structure. NEP89 quenched the two films, and PET-MAD relaxed them, and then, with every mass set to 25 u, melted the middle of the stack at 5000 K, held it at 3200 K for 4.5 ps, cooled it to 1400 K in 9 ps and then to 100 K, and relaxed it. r²SCAN at 500 eV (PAW, Γ point, dipole correction) then relaxed it for up to 12 steps, towards 0.12 eV/Å. Atoms tagged 0 stayed where the potentials put them, and those tagged 2 moved as one body. The undoped stacks' and crystalline oxides' values were calculated beforehand in the DFT code, with the same PAW files. A threshold shift is the vacuum step of a blank, which is the same stack with a layer of HfO₂, less this stack's.", "check_against_measurements": "This method missed its check: for six elements, differences between mean shifts were 0.32 V off, where 0.25 was allowed and predicting no change gives 0.44. That supports a large change's direction, and not its size. The other quantities are unchecked. No measured shift was compared for Ba. No measured shift was compared for Rb.", "limits": "There is no silicon channel, gate metal or fixed charge, and the layer was put at the interface by hand. The potentials have no explicit long-range electrostatics. PET-MAD's energies favour large dipoles more than r²SCAN's do, so it probably exaggerates differences between layers. The slab's free faces can set its gap. The melt's height is fixed by an assumed volume for each oxide, which the added thickness mostly repeats.", "note": "This is one small glass. Its step scatters from glass to glass by 0.6 to 1.2 V, depending on the layer, so only the mean of many is a prediction. A state's shares are as the DFT code divides it among the atoms, and another division would give other shares.", "zero_of_the_shifts": "The blank only adds HfO₂ to HfO₂, which should shift nothing, yet its vacuum step lies 0.26 ± 0.05 V from that of the stack with no layer, for an unknown cause. So the zero of these shifts is unsure by about that much, and those from the blank were mostly more negative than the measured ones.", "threshold_shift_of_all_cells_V": {"mean": -1.419, "standard_error": 0.091, "cells": 123, "mean_from_the_stack_with_no_layer": -1.155}, "r2SCAN": {"vacuum_step_hafnia_less_silica_eV": -0.727, "slab_gap_eV": 3.81, "highest_filled_state_shares": {"O": 0.94, "Si": 0.0, "Hf": 0.04, "Ba": 0.02, "Rb": 0.0}, "lowest_empty_state_shares": {"O": 0.63, "Si": 0.15, "Hf": 0.01, "Ba": 0.12, "Rb": 0.08}, "threshold_shift_V": -0.844, "largest_force_left_eV_per_angstrom": 0.102, "dopants": {"Ba": {"effective_coordination_number": 4.93, "oxygen_bond_angstrom": 2.648, "share_of_its_oxygens_on_Si": 0.48, "share_of_its_oxygens_on_Hf": 0.63}, "Rb": {"effective_coordination_number": 6.64, "oxygen_bond_angstrom": 3.147, "share_of_its_oxygens_on_Si": 0.87, "share_of_its_oxygens_on_Hf": 0.2}}, "Si_O_Si_bridges": 43, "oxygens_on_one_Si": 10, "O_O_bonds": 0}, "structure_from_the_learned_potentials": {"cell_angstrom": [10.5, 10.5, 30.0], "elements": "O Si Si O O Si Si O O Si O O O O O O Si Si O O O O O Si O O O O O Si O O Si Si Si O O O O O Si O Si O O Si O Si O O O O O O Si Si Si O Si O Si O O O O O Si Si Si O O O O O O O Hf O O Hf Hf O Hf O Hf O O Hf O O O Hf O O Hf O Hf O O Hf O O O O Hf O O O Hf Hf O O O Hf O Hf O Hf O O O Hf O Hf O Hf O O O Hf O O Hf O O Hf O Hf O O O Hf O O O O Ba Ba Rb Ba O O Rb O O O Ba Ba Ba", "tags": "011101101001001000001100111100000101100011010011010001100011010011011000122121121211212112122221111211222212211222212111211221121211122122112122111111111111111", "positions_angstrom": [[3.617, 1.126, 7.534], [6.081, 9.672, 9.906], [1.864, 10.041, 15.842], [6.63, 3.014, 10.117], [2.63, 7.328, 5.708], [7.079, 2.124, 11.374], [4.134, 0.852, 11.105], [6.095, 4.151, 5.945], [8.768, 7.926, 15.449], [1.507, 3.139, 6.331], [9.418, 0.23, 6.162], [8.881, 10.191, 16.764], [2.141, 4.634, 6.092], [0.182, 6.115, 6.154], [3.082, 9.543, 14.805], [10.441, 2.784, 5.998], [6.279, 2.517, 6.135], [1.749, 6.162, 6.484], [7.219, 9.412, 7.013], [8.988, 1.961, 8.085], [1.843, 8.254, 10.1], [6.792, 9.269, 11.326], [2.459, 2.173, 5.434], [8.832, 9.543, 7.114], [3.279, 0.44, 12.434], [2.927, 6.472, 11.582], [6.469, 6.611, 15.593], [0.214, 6.847, 11.788], [9.32, 8.074, 6.718], [2.61, 7.685, 8.803], [4.846, 8.746, 6.475], [6.202, 2.205, 7.734], [6.778, 5.261, 6.935], [7.146, 7.961, 15.038], [9.443, 6.507, 7.09], [6.925, 0.314, 9.187], [0.678, 8.876, 15.9], [1.699, 2.822, 7.926], [9.465, 6.393, 8.721], [7.808, 2.2, 5.683], [9.682, 8.812, 16.516], [4.656, 4.682, 10.955], [3.26, 8.761, 6.251], [5.575, 6.97, 11.376], [5.09, 1.649, 5.418], [9.194, 1.832, 6.46], [3.12, 1.723, 10.141], [1.628, 7.483, 11.526], [9.324, 9.931, 8.613], [8.479, 1.314, 10.749], [3.969, 6.852, 9.117], [2.619, 8.9, 7.729], [6.53, 4.688, 8.435], [1.227, 0.852, 15.282], [3.224, 9.488, 13.201], [3.077, 2.262, 8.562], [6.088, 8.315, 7.381], [6.265, 6.781, 6.89], [6.003, 8.23, 12.294], [4.535, 10.061, 10.208], [3.602, 1.123, 5.904], [7.506, 2.964, 12.636], [8.343, 5.433, 6.591], [1.749, 6.509, 8.091], [1.956, 8.664, 12.645], [7.138, 7.753, 13.352], [5.746, 3.326, 8.812], [8.497, 0.8, 9.169], [4.267, 6.17, 10.646], [5.972, 8.356, 9.014], [3.092, 10.142, 5.401], [4.138, 3.494, 8.662], [3.636, 1.183, 19.848], [0.223, 7.922, 22.576], [0.272, 9.674, 24.53], [1.395, 9.741, 20.944], [1.638, 9.672, 23.055], [3.098, 5.863, 17.231], [7.531, 2.639, 16.949], [6.887, 2.665, 23.074], [0.136, 7.853, 20.377], [5.476, 0.92, 22.585], [7.715, 2.714, 18.917], [6.312, 2.617, 20.764], [9.478, 4.416, 24.166], [6.809, 8.2, 18.685], [8.331, 9.669, 24.596], [10.309, 4.39, 20.368], [1.278, 4.392, 18.844], [7.998, 4.415, 22.787], [3.614, 4.152, 19.929], [6.887, 6.166, 23.074], [3.074, 9.67, 24.59], [8.332, 6.169, 24.596], [1.638, 2.671, 23.053], [9.176, 2.727, 20.829], [5.809, 7.917, 20.396], [3.118, 2.627, 17.313], [4.255, 3.767, 14.811], [6.89, 9.667, 23.069], [4.379, 9.312, 19.847], [6.742, 9.697, 20.97], [5.517, 2.665, 24.546], [5.471, 4.415, 22.587], [1.637, 6.172, 23.055], [2.753, 7.922, 22.771], [9.416, 9.536, 20.313], [8.001, 7.917, 22.782], [9.477, 7.918, 24.165], [5.479, 4.623, 20.427], [6.702, 6.173, 20.996], [5.472, 7.911, 22.587], [8.331, 2.665, 24.599], [9.479, 0.919, 24.164], [5.518, 6.164, 24.546], [2.525, 9.902, 19.274], [0.221, 4.42, 22.574], [5.472, 0.719, 20.427], [1.172, 0.998, 18.919], [9.611, 8.192, 18.031], [0.274, 2.671, 24.531], [2.44, 2.672, 19.182], [9.501, 6.262, 20.166], [4.22, 4.419, 24.168], [5.516, 9.668, 24.537], [2.61, 5.951, 19.204], [4.482, 6.518, 19.735], [2.755, 0.92, 22.769], [1.45, 6.127, 20.938], [4.22, 7.918, 24.168], [1.795, 7.909, 19.082], [6.497, 0.712, 18.714], [10.323, 1.04, 20.5], [2.751, 4.424, 22.772], [0.273, 6.169, 24.532], [8.173, 9.794, 18.701], [0.226, 0.925, 22.574], [4.221, 0.918, 24.166], [9.037, 1.115, 18.922], [1.258, 2.67, 20.92], [8.004, 0.918, 22.779], [2.869, 4.176, 16.116], [3.074, 2.67, 24.582], [3.074, 6.172, 24.587], [1.191, 4.059, 15.276], [9.257, 3.971, 18.644], [8.12, 5.984, 17.696], [10.13, 2.344, 16.486], [2.112, 3.743, 12.566], [4.592, 7.974, 16.914], [4.67, 8.79, 12.978], [2.724, 9.942, 17.236], [9.723, 9.567, 12.973], [5.588, 1.379, 11.659], [6.449, 4.356, 18.798], [6.372, 9.289, 15.454], [5.597, 1.457, 16.099], [8.612, 5.781, 10.689], [5.928, 4.813, 13.444]]}, "structure_after_r2SCAN": {"cell_angstrom": [10.5, 10.5, 30.0], "elements": "O Si Si O O Si Si O O Si O O O O O O Si Si O O O O O Si O O O O O Si O O Si Si Si O O O O O Si O Si O O Si O Si O O O O O O Si Si Si O Si O Si O O O O O Si Si Si O O O O O O O Hf O O Hf Hf O Hf O Hf O O Hf O O O Hf O O Hf O Hf O O Hf O O O O Hf O O O Hf Hf O O O Hf O Hf O Hf O O O Hf O Hf O Hf O O O Hf O O Hf O O Hf O Hf O O O Hf O O O O Ba Ba Rb Ba O O Rb O O O Ba Ba Ba", "tags": "011101101001001000001100111100000101100011010011010001100011010011011000122121121211212112122221111211222212211222212111211221121211122122112122111111111111111", "positions_angstrom": [[3.617, 1.126, 7.534], [6.053, 9.678, 9.9], [1.616, 9.989, 15.744], [6.638, 3.001, 10.104], [2.63, 7.328, 5.708], [7.059, 2.118, 11.373], [4.099, 0.85, 11.089], [6.095, 4.151, 5.945], [8.55, 7.813, 15.48], [1.507, 3.139, 6.331], [9.418, 0.23, 6.162], [8.691, 10.118, 16.687], [2.141, 4.634, 6.092], [0.182, 6.115, 6.154], [2.908, 9.538, 14.754], [10.441, 2.784, 5.998], [6.279, 2.517, 6.135], [1.749, 6.162, 6.484], [7.219, 9.412, 7.013], [8.988, 1.961, 8.085], [1.824, 8.243, 10.087], [6.714, 9.281, 11.34], [2.459, 2.173, 5.434], [8.832, 9.543, 7.114], [3.215, 0.417, 12.392], [2.893, 6.445, 11.56], [6.206, 6.558, 15.505], [0.175, 6.762, 11.712], [9.32, 8.074, 6.718], [2.61, 7.685, 8.803], [4.846, 8.746, 6.475], [6.202, 2.205, 7.734], [6.778, 5.261, 6.935], [6.94, 7.913, 15.032], [9.443, 6.507, 7.09], [6.917, 0.307, 9.184], [0.482, 8.766, 15.879], [1.699, 2.822, 7.926], [9.465, 6.393, 8.721], [7.808, 2.2, 5.683], [9.48, 8.727, 16.505], [4.645, 4.658, 10.925], [3.26, 8.761, 6.251], [5.533, 6.953, 11.369], [5.09, 1.649, 5.418], [9.194, 1.832, 6.46], [3.086, 1.725, 10.131], [1.58, 7.436, 11.489], [9.324, 9.931, 8.613], [8.467, 1.305, 10.749], [3.969, 6.852, 9.117], [2.619, 8.9, 7.729], [6.53, 4.688, 8.435], [0.902, 0.73, 15.11], [3.112, 9.467, 13.156], [3.077, 2.262, 8.562], [6.088, 8.315, 7.381], [6.265, 6.781, 6.89], [5.916, 8.223, 12.283], [4.506, 10.08, 10.165], [3.602, 1.123, 5.904], [7.491, 2.962, 12.624], [8.343, 5.433, 6.591], [1.749, 6.509, 8.091], [1.855, 8.625, 12.609], [7.034, 7.767, 13.355], [5.746, 3.326, 8.812], [8.487, 0.794, 9.17], [4.24, 6.144, 10.638], [5.972, 8.356, 9.014], [3.092, 10.142, 5.401], [4.138, 3.494, 8.662], [3.251, 1.189, 19.707], [-0.202, 7.911, 22.439], [-0.153, 9.662, 24.394], [0.99, 9.737, 20.804], [1.213, 9.66, 22.919], [2.714, 5.866, 17.097], [7.121, 2.57, 16.797], [6.461, 2.654, 22.938], [-0.25, 7.84, 20.205], [5.05, 0.908, 22.449], [7.3, 2.688, 18.756], [5.914, 2.608, 20.62], [9.053, 4.405, 24.03], [6.461, 8.188, 18.576], [7.905, 9.658, 24.46], [9.919, 4.363, 20.24], [0.889, 4.38, 18.7], [7.573, 4.404, 22.651], [3.214, 4.153, 19.804], [6.461, 6.155, 22.937], [2.648, 9.658, 24.454], [7.907, 6.158, 24.459], [1.212, 2.66, 22.917], [8.788, 2.708, 20.713], [5.425, 7.904, 20.278], [2.778, 2.638, 17.181], [3.874, 3.786, 14.663], [6.465, 9.656, 22.933], [3.998, 9.314, 19.76], [6.347, 9.686, 20.842], [5.091, 2.654, 24.41], [5.046, 4.403, 22.451], [1.211, 6.16, 22.919], [2.327, 7.911, 22.635], [9.015, 9.535, 20.201], [7.576, 7.906, 22.646], [9.051, 7.907, 24.029], [5.085, 4.608, 20.282], [6.299, 6.155, 20.857], [5.047, 7.899, 22.451], [7.906, 2.654, 24.463], [9.054, 0.907, 24.028], [5.092, 6.152, 24.41], [2.156, 9.902, 19.172], [-0.204, 4.409, 22.438], [5.076, 0.705, 20.306], [0.787, 0.99, 18.774], [9.361, 8.145, 18.03], [-0.151, 2.66, 24.395], [2.044, 2.67, 19.041], [9.111, 6.234, 20.06], [3.794, 4.408, 24.032], [5.091, 9.656, 24.4], [2.228, 5.938, 19.072], [4.114, 6.514, 19.554], [2.33, 0.908, 22.633], [1.054, 6.125, 20.791], [3.795, 7.907, 24.032], [1.458, 7.914, 18.961], [6.111, 0.688, 18.592], [9.931, 1.031, 20.369], [2.326, 4.412, 22.636], [-0.153, 6.158, 24.396], [7.815, 9.789, 18.582], [-0.199, 0.914, 22.438], [3.796, 0.907, 24.03], [8.646, 1.108, 18.788], [0.865, 2.664, 20.778], [7.578, 0.906, 22.643], [2.496, 4.186, 15.983], [2.649, 2.659, 24.446], [2.649, 6.161, 24.451], [0.818, 4.004, 15.159], [8.871, 3.918, 18.508], [7.784, 5.977, 17.664], [9.763, 2.268, 16.356], [1.827, 3.685, 12.52], [4.293, 7.906, 16.833], [4.555, 8.762, 12.942], [2.471, 9.978, 17.138], [9.624, 9.52, 13.026], [5.549, 1.388, 11.647], [6.044, 4.334, 18.641], [6.166, 9.231, 15.47], [5.103, 1.367, 16.089], [8.526, 5.725, 10.677], [5.751, 4.724, 13.484]]}, "run_times": ["melt and quench of 2 cells with the learned potential PET-MAD, 64 runs (159 atoms): 1,761 to 6,635 s each on 4 vCPUs (AMD EPYC, Intel Xeon).", "r²SCAN relaxation, 123 runs (159 atoms): 126 to 4,817 s each on 16 vCPUs (AMD EPYC, Intel Xeon).", "HSE06 single point, 4 runs (159 atoms): 655 to 1,001 s each on 16 vCPUs (Intel Xeon)."]}